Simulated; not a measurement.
{"material": "amorphous Ti₃₈Zr₂₈Y₂₁Lu₁₃ oxide", "nominal_atomic_percent": {"Lu": 4.59, "O": 64.66, "Ti": 13.43, "Y": 7.42, "Zr": 9.89}, "how_its_cells_were_made": "The learned potential PET-MAD-S 1.6 cooled 6 melts of about 100 atoms (starting temperature 3700 to 4500 K) at 81 to 98 K/ps, with its pressure corrected to DFT's, to 45% of their starting temperature, and then to 300 K in a few ps. VASP, in r²SCAN+rVV10 without spin, then relaxed each glass's atoms and volume at 0 K. Springs kept the hot anions from pairing. So fast a quench leaves more disorder than a real glass has, and the composition may really crystallise or unmix.", "cell": "Number 1 of 6. One cell's values scatter about the glass's.", "atoms_in_the_cell": {"Lu": 5, "O": 64, "Ti": 13, "Y": 7, "Zr": 10}, "structure": {"method": "A learned potential's quench, last relaxed in r²SCAN+rVV10 by our DFT code.", "cubic_cell_side_angstrom": 10.663, "positions_angstrom": {"Lu": [[8.51, 7.22, 6.42], [5.61, 7.57, 7.65], [2.78, 8.89, 9.29], [2.72, 6.11, 6.04], [9.96, 4.57, 3.71]], "O": [[7.6, 7.25, 8.53], [5.08, 8.99, 4.21], [9.5, 9.63, 7.67], [3.32, 4.02, 10.26], [6.7, 5.42, 10.62], [2.31, 7.98, 4.98], [5.03, 10.04, 0.69], [10.07, 2.05, 1.3], [3.32, 2.1, 7.28], [4.51, 5.42, 1.21], [10.37, 3.06, 6.25], [4.85, 7.89, 2.05], [4.11, 0.23, 9.1], [4.52, 7.55, 9.71], [5.29, 2.75, 8.96], [6.48, 5.82, 3.1], [1.36, 5.74, 10.39], [1.48, 5.02, 7.72], [1.83, 7.56, 7.7], [8.53, 4.29, 2.03], [8.7, 1.6, 8.14], [2.34, 6.75, 1.83], [9.59, 8.8, 1.29], [5.98, 3.49, 5.63], [7.28, 2.42, 10.65], [6.45, 6.7, 5.78], [5.56, 0.51, 6.22], [4.04, 8.98, 7.36], [1.61, 10.41, 8.22], [9.34, 4.19, 9.34], [8.81, 2.75, 4.16], [9.87, 6.24, 7.85], [8.94, 5.18, 5.63], [1.95, 1.52, 1.0], [9.2, 6.51, 0.03], [4.46, 1.78, 0.52], [3.3, 4.0, 5.61], [7.16, 8.96, 6.48], [2.9, 3.69, 2.32], [6.25, 0.54, 3.32], [4.13, 6.36, 4.23], [0.96, 8.68, 2.65], [9.93, 0.14, 9.95], [0.5, 0.73, 6.06], [0.86, 2.43, 3.86], [6.97, 10.14, 8.86], [10.05, 8.27, 5.32], [3.39, 10.32, 2.98], [7.46, 0.03, 0.96], [0.87, 5.33, 5.11], [4.42, 5.77, 7.4], [5.92, 3.23, 2.14], [8.4, 0.85, 5.73], [6.96, 7.91, 0.7], [2.37, 9.77, 0.54], [3.95, 1.92, 4.18], [7.59, 8.23, 3.36], [0.57, 2.13, 9.04], [3.0, 0.1, 5.65], [0.61, 8.09, 9.93], [9.83, 0.09, 3.39], [9.75, 6.6, 2.79], [7.05, 4.59, 7.93], [0.66, 4.54, 1.8]], "Ti": [[5.34, 6.97, 0.51], [4.83, 0.25, 4.44], [7.88, 10.4, 7.17], [10.64, 0.61, 8.22], [1.18, 2.84, 2.09], [3.51, 0.29, 1.3], [4.09, 0.14, 7.21], [5.83, 7.15, 4.18], [0.8, 6.45, 8.77], [2.63, 5.03, 1.02], [9.89, 1.33, 4.79], [10.66, 4.79, 6.59], [8.04, 5.49, 9.17]], "Y": [[7.76, 2.09, 2.28], [8.02, 3.16, 6.39], [0.29, 10.56, 1.21], [4.76, 4.13, 3.72], [8.65, 8.82, 9.95], [2.8, 2.09, 9.45], [1.2, 9.23, 6.27]], "Zr": [[4.87, 3.84, 7.22], [0.38, 7.11, 1.09], [3.01, 8.18, 3.18], [5.37, 3.69, 0.28], [9.27, 2.38, 10.0], [6.03, 0.73, 10.13], [6.37, 9.44, 2.17], [8.0, 6.11, 1.73], [2.39, 2.14, 5.42], [9.62, 8.67, 3.44]]}}, "density": {"method": "The volume that VASP's r²SCAN+rVV10 gave after the learned potential's quench.", "known_error": "It was 4% from the measured density (root mean square) in 45 oxide glasses and dense films.", "g_per_cm3": 5.55}, "thermal_conductivity": {"method": "Calculated by the harmonic theory of Allen and Feldman, in r²SCAN+rVV10 without spin, by our plane-wave PAW DFT code. That relaxed the cell's atoms again at its volume, to 0.003 eV/Å, and found its force constants by perturbation theory, at 500 eV and Γ. They were interpolated to 4×4×4 wavevectors, with the long-ranged forces of the Born charges. A mode's diffusivity sums its couplings to the others by the heat flux, and we gave that sum's delta function a Gaussian's standard deviation of 1.1 meV, which is four spacings of the lower half of the modes. The modes have Bose–Einstein statistics, and the structure is frozen at every temperature. Anharmonicity, the long free paths of sound waves, any electrons' heat and a film's interfaces are left out.", "known_error": "It usually reads low, and it failed its check on films. For about 55 bulk oxide glasses at room temperature, it gave a median 0.8 of the measured value, and 0.65 to 1.1 for eight in ten. About a quarter of those were measured as diffusivities, which we multiplied by our own heat capacities. For 19 oxide and nitride films the median was 0.8 too, but that range was 0.5 to 1.6, and it predicted the changes between one laboratory's films no better than assuming none. In–Zn and In–Ga–Zn oxides read 0.45 to 0.75, and no oxide of Hf or Zr could be checked. Other temperatures are nearly unchecked, and the cold values can be much lower still, as Si₃N₄'s was at 100 K.", "at_300_k_w_per_m_k": 0.931, "along_x_y_and_z_at_300_k_w_per_m_k": [0.909, 0.967, 0.917], "by_temperature_w_per_m_k": {"100 K": 0.441, "150 K": 0.627, "200 K": 0.763, "250 K": 0.861, "300 K": 0.931, "400 K": 1.02, "500 K": 1.07, "600 K": 1.1}}, "dielectric_response": {"method": "Perturbation theory in r²SCAN+rVV10 by our DFT code, on a shifted 2×2×2 mesh, with the ions' part from the harmonic modes at Γ. One soft mode can dominate that part in a cell.", "known_error": "These weren't themselves checked against measurements. In 356 oxide cells both constants were a median 2% above those of a method in VASP, whose static constant erred by about 25% against measured oxides. That one was 1.6 to 1.8 times too high for five of nine films with much La or Zr, and only 0.4 to 0.6 of the four highest measured constants, those of Nb₂O₅, SrTa₂O₆, LaLuO₃ and a bismuth borate.", "electronic_dielectric_constant": 4.68, "static_dielectric_constant": 22.6, "mean_born_charges_e": {"Lu": 3.96, "O": -2.49, "Ti": 4.72, "Y": 4.03, "Zr": 5.03}}, "run_times": ["r²SCAN+rVV10 relaxation, perturbation theory with a field and Allen–Feldman sums in our DFT code (99 atoms): 582 s on 16 vCPUs (AMD EPYC)."]}